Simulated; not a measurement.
{"formula": "Y2S3", "space_group": "P2_1/m", "property": "relaxed structure and ground state", "method": {"name": "PBEsol", "program": "dft", "in_general": "The crystal is relaxed with density functional theory in a plane-wave PAW code, using PBEsol, a GGA functional, with spin. DFT starts from a learned potential's guess (PET-MAD or PET-OMat) where that lies near the starting structure, and from the starting structure too where the guess goes far. A few collinear magnetic orders are tried wherever a moment survives, and the relaxation keeps the starting symmetry unless such an order lowers it. All this is at 0 K, for perfectly ordered crystals, without zero-point energy, spin–orbit coupling, a Hubbard U or long-range dispersion forces."}, "values": {"volume_Å3_per_atom": 23.03, "density_g_per_cm3": 3.95, "formation_energy_eV_per_atom": -2.148, "band_gap_eV": 1.31, "least_direct_gap_eV": 1.31, "magnetic_order": "none"}, "structure": {"cell": {"a": 10.095, "b": 3.981, "c": 17.393, "beta": 98.66}, "sites": [["Y", "2e", 0.0152, 0.25, 0.1019], ["Y", "2e", 0.3105, 0.25, 0.4787], ["Y", "2e", 0.3118, 0.25, 0.7795], ["Y", "2e", 0.3757, 0.25, 0.0698], ["Y", "2e", 0.6693, 0.25, 0.7192], ["Y", "2e", 0.9503, 0.25, 0.3849], ["S", "2e", 0.1324, 0.25, 0.9675], ["S", "2e", 0.1801, 0.25, 0.3169], ["S", "2e", 0.2333, 0.25, 0.6262], ["S", "2e", 0.4469, 0.25, 0.9249], ["S", "2e", 0.4937, 0.25, 0.2319], ["S", "2e", 0.5477, 0.25, 0.5759], ["S", "2e", 0.7879, 0.25, 0.8705], ["S", "2e", 0.8638, 0.25, 0.2194], ["S", "2e", 0.8856, 0.25, 0.5339]], "relaxed_in": "PBEsol", "starting_structure": "a measured one from the Crystallography Open Database", "before_relaxation": {"space_group": "P2_1/m", "cell": {"a": 10.174, "b": 4.011, "c": 17.523, "beta": 98.6}, "sites": [["Y", "2e", 0.0132, 0.25, 0.102], ["Y", "2e", 0.3111, 0.25, 0.4797], ["Y", "2e", 0.3131, 0.25, 0.7798], ["Y", "2e", 0.375, 0.25, 0.0699], ["Y", "2e", 0.6711, 0.25, 0.719], ["Y", "2e", 0.9507, 0.25, 0.3847], ["S", "2e", 0.1337, 0.25, 0.9683], ["S", "2e", 0.1794, 0.25, 0.3155], ["S", "2e", 0.2326, 0.25, 0.6269], ["S", "2e", 0.4486, 0.25, 0.9243], ["S", "2e", 0.4923, 0.25, 0.232], ["S", "2e", 0.5495, 0.25, 0.5758], ["S", "2e", 0.7891, 0.25, 0.8698], ["S", "2e", 0.8629, 0.25, 0.2183], ["S", "2e", 0.8847, 0.25, 0.5333]]}}, "measured": ["Measured at 293 K: a = 10.174 Å, b = 4.011 Å, c = 17.523 Å and β = 98.60° (European Journal of Solid State and Inorganic Chemistry 29, 1015, 1992; COD 4030479). The relaxed volume is 2.3% smaller. In the measured cell, the relaxed fractional coordinates put every atom within 0.03 Å of its measured place."], "notes_on_the_results": {"notes": ["Relaxed Y₂S₃: space group P2_1/m, 30 atoms in the primitive cell, 23.03 Å³ per atom, 3.95 g/cm³", "Neighbours: Y1 and Y3 have 6 S at 2.66 to 2.82 Å [YS₆ octahedron, angles 76 to 110°]. Y2, Y4 and Y6 have 7 S at 2.67 to 2.92 Å. Y5 has 6 S at 2.61 to 2.80 Å [YS₆ octahedron, angles 84 to 98°]. S1, S2, S3 and S8 have 4 Y at 2.64 to 2.92 Å. S4 and S6 have 4 Y at 2.61 to 2.72 Å. S5, S7 and S9 have 5 Y at 2.72 to 2.89 Å. The shortest Y–Y distance is 3.75 Å.", "Formation energy: −2.148 eV per atom, from hcp Y (space group P6_3/mmc) and orthorhombic S₈ (space group Fddd).", "Magnetism: no moments survive from a start with parallel spins.", "Band gap (PBEsol): 1.31 eV, direct, at Γ."]}, "run_times": {"this_calculation": ["PBEsol single point (30 atoms, 16 k-points, spin-polarised): 2.2 min on 4 vCPUs (Intel Xeon).", "PBEsol single point (30 atoms, 60 k-points): 9 s on 16 vCPUs (AMD EPYC).", "PBEsol relaxation (30 atoms, 16 k-points, 6 steps): 10 s on 16 vCPUs (AMD EPYC).", "PBEsol single point with band energies (30 atoms, 16 k-points, bands at 52 k-points): 12 s on 16 vCPUs (AMD EPYC).", "PBEsol single point with band energies (30 atoms, 16 k-points, bands at 5 k-points): 48 s on 4 vCPUs (Intel Xeon).", "Together these used 20 vCPU-minutes."]}}